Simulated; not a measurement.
{"formula": "Zr2NbPt", "space_group": "Ama2", "property": "plasma frequency and Fermi velocity", "method": {"name": "r²SCAN", "program": "The DFT code and BoltzTraP2 26.3.1", "known_error": "In our tests on 28 metals, its plasma frequencies missed the measured ones by 13% in the median and were mostly too high, most of all in the magnets Fe and FeSn, at 1.7 and 2.6 times the measured."}, "notes": ["BoltzTraP2 interpolated the bands from 225 irreducible k-points. The sums over the Fermi surface are at 300 K, without spin–orbit coupling. The plasma frequency is Drude's, unscreened. All electrons are taken to have one mean free path λ, which isn't calculated. Correlations that make electrons heavier are left out."], "structure": {"cell": {"a": 5.373, "b": 7.546, "c": 7.536}, "sites": [["Zr", "4a", 0, 0, 0], ["Zr", "4b", 0.25, 0.1253, 0.3795], ["Nb", "4b", 0.25, 0.3776, 0.1284], ["Pt", "4b", 0.25, 0.2501, 0.7527]], "relaxed_in": "r²SCAN", "starting_structure": "a calculated one from the Open Quantum Materials Database"}, "values": {"plasma_frequency_eV": 3.98, "rms_fermi_velocity_1e5_m_per_s": 3.98, "resistivity_times_mean_free_path_1e-16_ohm_m2": 13.1, "lowest_plasma_frequency_eV": 3.76, "highest_plasma_frequency_eV": 4.29, "resistivity_times_mean_free_path_along_best_axis_1e-16_ohm_m2": 11.7, "resistivity_times_mean_free_path_along_worst_axis_1e-16_ohm_m2": 14.4}, "ground_state": {"method": "r²SCAN", "program": "dft", "energy_above_hull_meV_per_atom": 60, "magnetic_order": "none"}, "notes_on_the_results": {"notes": ["The plasma frequency is 4.29 eV along a, 3.86 along c and 3.76 along b, with a root mean square of 3.98. On their own k-mesh, these sums have 0.73 states per eV and atom at the Fermi level.", "The resistivity times λ is 11.7 × 10⁻¹⁶ Ω m² along a, 13.5 along c and 14.4 along b, with a harmonic mean of 13.1."]}, "run_times": {"this_property": ["r²SCAN single point with band energies (8 atoms, 288 k-points, bands at 88 k-points): 47 s on 4 vCPUs (Intel Xeon).", "r²SCAN single point with band energies, 2 runs (8 atoms, 288 k-points): 11 s (bands at 225 k-points) and 25 s (bands at 320 k-points) on 16 vCPUs.", "BoltzTraP2, band interpolation and Boltzmann transport, 2 runs (8 atoms, 8 bands): 4 s (88 irreducible k-points) and 4 s (225 irreducible k-points) on 4 vCPUs (Intel Xeon).", "Together these used 13 vCPU-minutes."]}}